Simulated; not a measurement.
{"formula": "Na4CePu3S8", "space_group": "R-3m", "property": "electric field gradients and quadrupole couplings", "method": {"name": "r²SCAN", "program": "dft", "known_error": "In our tests on 74 crystals, none a known magnet or with a U, 83 quadrupole couplings lay typically 10% from the measured ones, but small ones can be far off, and in four salts with nearly degenerate d orbitals Fe's Mössbauer splittings were mostly 1.6 to 3 times too large."}, "notes": ["The gradients are for atoms at rest. Vzz is the tensor's principal value of largest size. A coupling is the size of eQVzz/h, for the isotope's tabulated quadrupole moment Q (Stone, IAEA, INDC(NDS)-0833, 2021). A site's number counts its element's sites in the structure's order.", "Spin–orbit coupling is left out, which can move the gradients at and beside Ce and Pu. In our tests it moved some heavy elements' by next to nothing, and Bi's in Bi₂Se₃ by over half.", "The gradients are those of the magnetic state, whose order, uneven filling of the orbitals or slight distortion can give a site a gradient or an asymmetry that the structure's symmetry forbids. Where it makes a site's atoms differ, the largest is given. An NQR line leaves out the hyperfine field of that order, which would split it.", "The remaining notes are on the crystal's structure and ground state.", "r²SCAN leaves the 4f electron of trivalent Ce at the Fermi level, which can make an insulator a metal. A partly filled 4f shell has several states in r²SCAN, and a calculation can end in one that is up to 0.1 eV per atom above the lowest.", "A partly filled 5f shell has several states in r²SCAN, and a calculation can end in one that is up to 0.1 eV per atom above the lowest, with another gap and another ranking of the magnetic orders.", "r²SCAN puts the filled 5f levels of plutonium too high and the empty ones too low, so the real gap may be much wider than r²SCAN's.", "r²SCAN can choose the wrong magnetic order, or give one to a crystal that really has none."], "caution": "Some of these results are doubtful; see the notes after them.", "structure": {"cell": {"a": 8.219, "c": 19.771}, "sites": [["Na", "3a", 0, 0, 0], ["Na", "9e", 0.5, 0, 0], ["Ce", "3b", 0, 0, 0.5], ["Pu", "9d", 0.5, 0, 0.5], ["S", "6c", 0, 0, 0.2429], ["S", "18h", 0.1652, 0.8348, 0.089]], "relaxed_in": "r²SCAN", "starting_structure": "a calculated one from the Alexandria database"}, "values": {"sites": {"Na1": {"Vzz_1e21_V_per_m2": -0.064, "asymmetry": 0.0, "Vzz_axis": "along c", "isotope": "23Na", "quadrupole_coupling_size_MHz": 0.161, "highest_NQR_line_MHz": 0.08}, "Na2": {"Vzz_1e21_V_per_m2": -0.069, "asymmetry": 0.93, "Vzz_axis": "at 49° to its shortest bond (to S)", "isotope": "23Na", "quadrupole_coupling_size_MHz": 0.172, "highest_NQR_line_MHz": 0.098}, "Ce": {"Vzz_1e21_V_per_m2": null}, "Pu": {"Vzz_1e21_V_per_m2": null}, "S1": {"Vzz_1e21_V_per_m2": -0.172, "asymmetry": 0.0, "isotope": "33S", "quadrupole_coupling_size_MHz": 0.289, "highest_NQR_line_MHz": 0.144}, "S2": {"Vzz_1e21_V_per_m2": -0.79, "asymmetry": 0.27, "isotope": "33S", "quadrupole_coupling_size_MHz": 1.33, "highest_NQR_line_MHz": 0.671}}}, "ground_state": {"method": "r²SCAN", "program": "dft", "energy_above_hull_meV_per_atom": 0, "magnetic_order": "ferromagnetic", "kind_of_order_is_decided_in_this_method": false}, "notes_on_the_results": {"notes": ["In 10²¹ V/m², Vzz comes out as +4.97 (asymmetry 0.00) at Ce and +13.0 (asymmetry 0.35) at Pu. That isn't given as a value, since the f shell may be partly filled, and this calculation can't be relied on for which of its orbitals are filled.", "Where the asymmetry is near 1, Vzz's sign and axis say little.", "The remaining notes are on the crystal's structure and ground state.", "The ground state's moments on plutonium are the spins alone, without the orbital moments that spin–orbit coupling brings. The real moments on plutonium, and their order, may be quite different, or they may vanish.", "The magnetic order is undecided, since the lowest states are too close to rank with confidence."]}, "run_times": {"this_property": ["r²SCAN single point with electric field gradients (16 atoms, 128 k-points, spin-polarised): 48 s on 16 vCPUs (AMD EPYC)."]}}